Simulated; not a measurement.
{"formula": "SrCaAuSi3", "space_group": "Fmmm", "property": "electric field gradients and quadrupole couplings", "method": {"name": "r²SCAN", "program": "dft", "known_error": "These runs use's own PAW data, which differ from the ground state's."}, "notes": ["The gradients are for atoms at rest. Vzz is the tensor's principal value of largest size. A coupling is the size of eQVzz/h, for the isotope's tabulated quadrupole moment Q (Stone, IAEA, INDC(NDS)-0833, 2021). A site's number counts its element's sites in the structure's order.", "Spin–orbit coupling is left out, which can move the gradients at and beside Au. In our tests it moved some heavy elements' by next to nothing, and Bi's in Bi₂Se₃ by over half."], "caution": "Some of these results are doubtful; see the notes after them.", "values": {"sites": {"Sr": {"Vzz_1e21_V_per_m2": -0.65, "asymmetry": 0.0, "isotope": "87Sr", "quadrupole_coupling_size_MHz": 4.78, "highest_NQR_line_MHz": 0.797}, "Ca": {"Vzz_1e21_V_per_m2": 0.49, "asymmetry": 0.99, "isotope": "43Ca", "quadrupole_coupling_size_MHz": 0.479, "highest_NQR_line_MHz": 0.092}, "Au": {"Vzz_1e21_V_per_m2": 39.5, "asymmetry": 0.04, "Vzz_axis": "along b", "isotope": "197Au", "quadrupole_coupling_size_MHz": 523, "highest_NQR_line_MHz": 262}, "Si1": {"Vzz_1e21_V_per_m2": 1.42, "asymmetry": 0.88}, "Si2": {"Vzz_1e21_V_per_m2": 1.49, "asymmetry": 0.45}}}, "structure": {"cell": {"a": 8.293, "b": 9.061, "c": 14.347}, "sites": [["Sr", "8h", 0, 0.2491, 0], ["Ca", "8f", 0.25, 0.25, 0.25], ["Au", "8i", 0, 0, 0.3318], ["Si", "8i", 0, 0, 0.1642], ["Si", "16n", 0.2459, 0, 0.0827]], "relaxed_in": "r²SCAN", "starting_structure": "a calculated one from the Open Quantum Materials Database"}, "ground_state": {"method": "r²SCAN", "program": "dft", "energy_above_hull_meV_per_atom": 7, "magnetic_order": "none"}, "notes_on_the_results": {"notes": ["By Löwdin's projections in the DFT code, Au's d orbitals hold 9.57 electrons, and dxy + dx²−y² − (dxz + dyz)/2 − dz² is −0.08, with z along the axis of Vzz. These counts move charge from anions to cations, so they compare only between sites with like neighbours, and to about 0.03 electron. A positive imbalance makes Vzz more positive, but uneven p orbitals, which aren't counted, often outweigh it.", "The gradient at Au is less sure than the known error says. Those of linear gold(I) were 11 to 38% too small, and those of square-planar gold(III) up to 1.9 mm/s off, most of all where the measured one is near zero.", "At Sr, Ca, Si1 and Si2, a coarser mesh of k-points may change the gradient by up to a quarter, or by 0.04 × 10²¹ V/m² where it is small.", "Where the asymmetry is near 1, Vzz's sign and axis say little."]}, "run_times": {"this_property": ["r²SCAN single point with electric field gradients (12 atoms, 720 k-points): 2.0 min on 4 vCPUs (Intel Xeon).", "r²SCAN single point with electric field gradients on a coarser k-mesh as a check (12 atoms, 360 k-points): 32 s on 4 vCPUs (Intel Xeon).", "r²SCAN single point (12 atoms, 360 k-points): 12 s on 16 vCPUs (AMD EPYC).", "Together these used 13 vCPU-minutes."]}}